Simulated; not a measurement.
{"formula": "W3MoTe4Se4", "space_group": "P3m1", "property": "refractive index and optical absorption", "method": {"name": "r²SCAN+rVV10 by independent particles, moved to HSE06's gap, without excitons, local fields, phonons or spin–orbit coupling", "program": "dft", "known_error": "In our tests on 54 crystals with direct gaps over 1.2 eV, it missed the refractive index measured below the gap by 3% on average, while Abbe numbers were about a quarter too high, and absorption near the edge was often only half the measured."}, "notes": ["Local fields would lower the index and the absorption most for light polarised perpendicular to its layers. In our tests on four layered semiconductors, that index less the one within the layers was 0.2 to 0.6 too high, so a large birefringence may be half the real one, and a small one many times too small or of the wrong sign. If p, d or f levels of W and Te form a band edge, spin–orbit coupling mixes them, which can brighten a weak or forbidden transition, though not one that parity forbids, and can shrink the spread between polarisations.", "The remaining notes are on the crystal's structure and ground state.", "Without spin–orbit coupling, a narrow gap in r²SCAN+rVV10 of a compound of Sb, Te, Hg or Tl can be too wide as well as too narrow.", "With spin–orbit coupling a gap in r²SCAN+rVV10 is usually too narrow, so it needn't be nearer the real one than the gap without."], "caution": "Some of these results are doubtful; see the notes after them.", "values": {"refractive_index_at_long_wavelengths": 3.72, "electronic_permittivity": 13.8, "refractive_index_at_589_nm": 4.35, "refractive_index_at_589_nm_by_polarisation": {"across c": 4.7, "along c": 3.63}, "birefringence_at_long_wavelengths": 0.762, "birefringence_at_589_nm": 1.078, "abbe_number": null, "onset_of_direct_absorption_at_1_per_μm_eV": 1.55, "onset_above_band_gap_eV": 0.65, "onset_of_direct_absorption_at_10_per_μm_eV": 1.72, "direct_absorption_at_589_nm_per_μm": 24, "efficiency_of_an_ideal_solar_cell_0.5_μm_thick_by_direct_absorption_percent": 15.9}, "structure": {"cell": {"a": 3.412, "c": 27.417}, "sites": [["W", "1a", 0, 0, 0], ["W", "1a", 0, 0, 0.4862], ["W", "1b", "1/3", "2/3", 0.2363], ["Mo", "1b", "1/3", "2/3", 0.75], ["Te", "1a", 0, 0, 0.6828], ["Te", "1a", 0, 0, 0.8173], ["Te", "1b", "1/3", "2/3", 0.4187], ["Te", "1b", "1/3", "2/3", 0.5537], ["Se", "1a", 0, 0, 0.1769], ["Se", "1a", 0, 0, 0.2956], ["Se", "1b", "1/3", "2/3", 0.0593], ["Se", "1b", "1/3", "2/3", 0.9406]], "relaxed_in": "r²SCAN+rVV10", "starting_structure": "a calculated one from the Alexandria database"}, "ground_state": {"method": "r²SCAN+rVV10", "program": "dft", "energy_above_hull_meV_per_atom": 42, "magnetic_order": "none"}, "notes_on_the_results": {"notes": ["Every transition is moved up by 0.27 eV, which makes the least direct gap 0.90 eV, as in HSE06. That is also its band gap.", "The transition across r²SCAN+rVV10's least direct gap, at K, is weak: its Kane energy 2|p|²/m is 0.02 eV, as a mean over polarisations (0.03 across c and 0.00 along c). That is summed over the 2 transitions within about 0.03 eV of the lowest. The first transition at that point whose mean Kane energy is 1 eV or more lies 0.66 eV higher.", "Direct absorption that is under 1 per μm, but can still matter in a thick piece, begins at the least direct gap of 0.90 eV.", "Some polarisation reaches 1 per μm at 1.54 eV, and at 1.69 eV all of them do, a spread of 0.15 eV. By axis, it is first reached at 1.54 eV across c and 1.69 eV along c.", "Up to 8 eV, the mean ε₂, smoothed, has peaks of 10 at 2.1 eV, 15 at 2.9 eV and 16 at 4.8 eV.", "Light of 589 nm lies above the direct gap, so the index there is the real part of a complex one, which we haven't tested and which can change fast with the wavelength. The mean index doesn't rise from 656 nm to 486, where it is 4.54 and 4.11, so it has no Abbe number.", "Sunlight (AM1.5G) offers 52.1 mA/cm² above the band gap of 0.90 eV, of which a film 500 nm thick on a mirror, with no reflection at its front, absorbs 28.9. With only the radiative loss of a perfect absorber with that gap, a film's efficiency would be 15.9%.", "Spin–orbit coupling, which is left out, narrows the least direct gap by 0.31 eV, and may move the onsets by as much. A solar cell's efficiency could be far from this one.", "The onsets share the error of HSE06's gap. In our tests on 27 semiconductors to which it gave under 1 eV, HSE06 missed the measured gap by 0.2 eV on average."]}, "run_times": {"this_property": ["HSE06 single point with band energies (12 atoms, 64 k-points, bands at 5 k-points): 76 s on 16 vCPUs (AMD EPYC).", "HSE06 single point (12 atoms, 64 k-points): 73 s on 16 vCPUs (AMD EPYC).", "r²SCAN+rVV10 single point with independent-particle optics, 2 runs (12 atoms, 144 k-points): 58 s (1 k-point for the optics, 38 empty bands) and 9.1 min (72 empty bands) on 4 vCPUs (AMD EPYC).", "Together these used 80 vCPU-minutes."]}}